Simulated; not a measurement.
{"formula": "La3AgSn", "space_group": "C2/m", "property": "a calculation that gave no result", "of": {"calculation": "the spins' linear response", "settings": {"transition": "Curie", "functional": "r2SCAN"}}, "method": {"name": "the spins' linear response, for the crystal as relaxed in r²SCAN", "program": "dft"}, "caution": "The crystal's structure or ground state is in some doubt; see the notes after the results.", "structure": {"cell": {"a": 17.397, "b": 4.99, "c": 7.198, "beta": 93.87}, "sites": [["La", "4i", 0.0153, 0, 0.2798], ["La", "4i", 0.216, 0, 0.6523], ["La", "4i", 0.3897, 0, 0.9933], ["Ag", "4i", 0.2146, 0, 0.0996], ["Sn", "4i", 0.401, 0, 0.4715]], "relaxed_in": "r²SCAN", "starting_structure": "a calculated one from the Alexandria database"}, "ground_state": {"method": "r²SCAN", "program": "dft", "energy_above_hull_meV_per_atom": 87, "magnetic_order": "ferromagnetic", "kind_of_order_is_decided_in_this_method": false}, "notes_on_the_results": {"notes": ["The calculation in r²SCAN gave no ordering temperature. The response couldn't be completed, as happens where a moment dies on the finer mesh or the state is unstable, so there are no values.", "The remaining notes are on the crystal's structure and ground state.", "The magnetic order is undecided, since the lowest states are too close to rank with confidence. DFT often gives a metal weak moments that the real one lacks, so this one's may not be real."]}, "run_times": {"this_calculation": ["r²SCAN single point (10 atoms, 48 k-points, spin-polarised, light settings): 51 s on 4 vCPUs (Intel Xeon).", "r²SCAN single point with exchange couplings, stopped by an error (10 atoms, 384 k-points, spin-polarised): 16 min on 16 vCPUs (Intel Xeon).", "Together these used 4.3 vCPU-hours."]}}